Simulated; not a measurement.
{"formula": "Ag2CdSnSe2S2", "space_group": "C2", "property": "large polarons", "method": {"name": "r²SCAN+rVV10, by Fröhlich's model and Feynman's solution of it, from the band masses, the Born charges and the vibrations at Γ, with the response to a field in r²SCAN", "program": "dft", "known_error": "In our tests on six simple semiconductors and halides, the electrons' coupling lay within 20% of the value that follows from measurements in five (listed by Devreese, arXiv:cond-mat/0004497) and was half of it in CuCl (whose measured phonon we took from memory), and holes, edges of d or f bands and compounds of Pb, Bi or Po weren't tested."}, "notes": ["Spin–orbit coupling is left out. Where an edge is made of the levels of Sn or Se, other than s levels, it can change that carrier's mass severalfold, and the other values change with the mass.", "Masses are in electron masses, at the polar phonons' energy from each band edge, and α is the Fröhlich coupling. The model leaves out short-range forces, which can trap a carrier whatever its α.", "The remaining notes are on the crystal's structure and ground state.", "r²SCAN+rVV10 puts Cu's and Ag's filled d levels too high, so such a compound's gap is typically 0.6 to 1.1 eV too narrow, and can close."], "caution": "Some of these results are doubtful; see the notes after them.", "values": {"electron_frohlich_coupling": 0.242, "electron_polaron_binding_meV": 6.1, "electron_polaron_mass_m_e": 0.091, "hole_frohlich_coupling": 0.673, "hole_polaron_binding_meV": 17, "hole_polaron_mass_m_e": 0.87, "mean_longitudinal_polar_phonon_meV": 25}, "structure": {"cell": {"a": 13.42, "b": 5.813, "c": 5.84, "beta": 115.35}, "sites": [["Ag", "4c", 0.2498, 0, 0.2867], ["Cd", "2a", 0, 0.5089, 0], ["Sn", "2b", 0, 0.0143, 0.5], ["Se", "4c", 0.1295, 0.7674, 0.867], ["S", "4c", 0.1168, 0.2491, 0.372]], "relaxed_in": "r²SCAN+rVV10", "starting_structure": "a calculated one from the Open Quantum Materials Database"}, "ground_state": {"method": "r²SCAN+rVV10", "program": "dft", "energy_above_hull_meV_per_atom": 20, "magnetic_order": "none"}, "notes_on_the_results": {"notes": ["ε∞ is 7.97 and ε₀ is 11.0, and 1/ε∞ − 1/ε₀, as a mean over directions, is 0.0348. The longitudinal polar modes that screen most lie between 15 and 42 meV.", "Electrons, at Γ: the conductivity mass is 0.088, and α uses ⟨√m⟩² = 0.084. Summed over the polar modes, α is 0.24, and with a mean phonon of 25 meV the length √(ħ/2mω) is 42.6 Å. The polaron is bound by 6.1 meV, and its mass is 0.091.", "Holes, at Γ: the conductivity mass is 0.76, and α uses ⟨√m⟩² = 0.64, over 2 bands. Summed over the polar modes, α is 0.67, and with a mean phonon of 25 meV the length √(ħ/2mω) is 15.5 Å. The polaron is bound by 17.0 meV, and its mass is 0.87. With the band's anisotropy, the coupling adds to the polaron's mass, to first order, as α = 0.79 would in a round band. By direction and band, the masses run from about 0.083 to 4.0 or more, so one mass stands for them only roughly.", "Each band within 0.12 eV of an edge is calculated out to 0.4 Å⁻¹ from it, and interpolated smoothly between the calculated directions. The conductivity mass is from the carriers' mean squared speed in those bands, by Boltzmann's weights. Their kT is set to two fifths of the phonons' energy, so that a parabolic band's current would be carried at that energy.", "For the coupling and the range of masses, a band is taken as a parabola in each direction, which understates α and the polaron's mass where it flattens further out. Where it doesn't reach the phonons' energy, the parabola is fitted where it comes nearest to that, and is rough. In the coupling, a split-off band counts by its Boltzmann factor at 300 K, or is left out if it's over 0.04 eV away and flat in some direction. A polaron's mass is the conductivity mass times the factor that Feynman's whole solution gives for the ellipsoid that best fits its band.", "With so narrow a calculated gap, ε∞ and a light band's mass can be far off, and the polarons' values with them."]}, "run_times": {"this_property": ["r²SCAN+rVV10 finite-difference Γ-point phonons with their ground state (8 atoms, 200 k-points): 5.4 min on 16 vCPUs (AMD EPYC).", "r²SCAN DFPT permittivity and Born charges with their ground state (8 atoms, 200 k-points, further k-points of its own for the field's response): 8 s on one H100 GPU.", "r²SCAN+rVV10 single point with band energies (8 atoms, 120 k-points, bands at 105 k-points): 14 s on 16 vCPUs (AMD EPYC).", "r²SCAN+rVV10 single point with band energies (8 atoms, 120 k-points, bands at 7 k-points): 17 s on 4 vCPUs (AMD EPYC).", "Together these used 92 vCPU-minutes and 8 s of an H100."]}}